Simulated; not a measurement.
{"material": "P4₂/nmc ZrO₂(001) on P6₃/mmc Ti(0001)", "what": "A dielectric film's permittivity, and the inverse capacitance of its ideal interface, calculated in r²SCAN+rVV10", "check_against_measurements": "The interface capacitance from this method failed its check against measurements, so it is only an ideal, abrupt interface's and shouldn't be taken for a real device's. On six measured capacitors it did worse than guessing, being about 60 m²/F too low for two of amorphous Al₂O₃, for which sapphire stood in, and from 7 too low to 9 too high for the others. The permittivities were far better than guessing, but also missed the bars that were set beforehand: the static one through a few crystals with soft modes, and the electronic one narrowly.", "cell": {"method": "Both lattices are from r²SCAN+rVV10 in VASP, and the electrode is strained to fit the film. This is the pair's smallest fit, whose faces needn't be those that would grow. The learned potential PET-MAD, with D3's dispersion, relaxed 32 placings and chose the endings and how the two lie. r²SCAN+rVV10 in our DFT code then relaxed the stack to 0.01 eV/Å, within any symmetry that it nearly had, and with the electrode's last 3 Å held where that potential left it. The DFT runs have no spin. It wasn't searched for unstable modes, and nothing tests whether the two would react.", "film": {"bulk_lattice_lengths_A": [3.596, 3.596, 5.201], "atoms": 81, "thickness_between_outer_atoms_A": 23.3, "plane_at_the_interface_before_relaxing": "3 O"}, "electrode": {"bulk_lattice_lengths_A": [2.93, 2.93, 4.638], "atoms": 25, "thickness_between_outer_atoms_A": 9.1, "plane_at_the_interface_before_relaxing": "5 Ti", "strain_in_the_plane": "+4.1% and +0.2%"}, "shortest_distance_across": "1.99 Å, from the electrode's Ti to the film's O"}, "with_frozen_ions": {"method": "r²SCAN+rVV10, with electrons and then holes drawn in by a charged sheet over the film. The ions are frozen.", "program": "our DFT code", "no_value": "The gate changed the filling of the film's own levels by more than our limit, which is 2% of the added carriers, with both electrons and holes. That says nothing of a real stack's leakage, since this functional's gaps are too narrow and the levels may belong to the film's cut faces."}, "bulk_crystal": {"method": "The dielectric response of the film's bulk crystal in r²SCAN+rVV10, along the film's normal, at 0 K and in a fixed cell", "program": "our DFT code", "known_error": "Against measurements, the electronic value was 5% too high on average (41 crystals). The static one was a median of 5% off (43), but up to 60% too high where a mode is soft, and over three times too high in rutile.", "warnings": ["Some of these results are doubtful; see the notes after them."], "pressure_at_this_lattice_GPa": -0.3, "static_permittivity": 18.1, "electronic_permittivity": 4.73, "notes_on_the_results": {"warnings": ["The static dielectric tensor may be off by 0.1% because a polar mode is soft. Rerun with .accuracy('high') and without any SCF tolerance, then compare the two tensors."]}}, "structure": {"about": "As relaxed above. The first 81 atoms are the film's.", "cell_in_the_plane_A": [[3.596, 3.596], [-7.192, 3.596]], "symbols": "O Zr O O Zr O O Zr O O Zr O O Zr O O Zr O O Zr O O Zr O O Zr O O Zr O O Zr O O Zr O O Zr O O Zr O O Zr O O Zr O O Zr O O Zr O O Zr O O Zr O O Zr O O Zr O O Zr O O Zr O O Zr O O Zr O O Zr O Ti Ti Ti Ti Ti Ti Ti Ti Ti Ti Ti Ti Ti Ti Ti Ti Ti Ti Ti Ti Ti Ti Ti Ti Ti", "positions_A": "-1.81 3.67 39.30; -1.81 5.47 38.36; -3.61 5.47 37.42; -1.81 3.68 36.69; -3.61 3.68 35.71; -3.61 5.47 34.71; -1.81 3.68 34.10; -1.81 5.47 33.09; -3.61 5.47 32.07; -1.81 3.68 31.51; -3.61 3.68 30.49; -3.61 5.48 29.45; -1.81 3.68 28.92; -1.81 5.48 27.88; -3.61 5.48 26.84; -1.81 3.68 26.33; -3.61 3.68 25.28; -3.60 5.48 24.23; -1.81 3.68 23.75; -1.81 5.47 22.70; -3.61 5.48 21.61; -1.83 3.68 21.18; -3.62 3.70 20.13; -3.68 5.40 18.94; -1.68 3.71 18.66; -1.63 5.44 17.55; 2.43 2.82 16.00; -5.40 3.67 39.30; 1.79 1.87 38.36; -0.01 1.88 37.42; -5.40 3.68 36.69; 3.59 3.68 35.71; -0.01 1.88 34.72; -5.40 3.68 34.10; -5.41 5.47 33.09; -0.01 1.88 32.07; -5.41 3.68 31.51; -0.01 0.08 30.49; -0.01 1.88 29.46; -5.41 3.68 28.92; -5.41 5.48 27.88; -0.01 1.88 26.85; -5.41 3.68 26.32; -0.02 0.08 25.29; -0.01 1.88 24.24; -5.40 3.69 23.73; -5.42 5.49 22.69; -0.01 1.94 21.65; -5.42 3.69 21.15; -3.63 7.19 20.05; -0.02 1.84 19.06; -5.52 3.58 18.60; -5.51 5.38 17.62; -0.17 1.92 16.28; 1.79 3.67 39.30; -1.81 1.87 38.36; -3.61 1.88 37.42; 1.79 3.68 36.69; -0.01 3.68 35.72; -0.01 5.47 34.72; 1.79 3.68 34.10; -1.81 1.88 33.10; -0.01 5.47 32.07; 1.79 3.68 31.51; -0.01 3.68 30.49; -0.01 5.48 29.46; 1.78 3.68 28.92; -1.81 1.88 27.89; -0.01 5.48 26.85; 1.78 3.68 26.33; -0.01 3.68 25.29; -0.02 5.48 24.25; 1.78 3.68 23.74; -1.81 1.89 22.69; -0.02 5.46 21.65; 1.81 3.70 21.16; 0.00 3.67 20.12; -3.55 1.93 19.06; 1.74 3.65 18.58; -1.83 1.95 17.64; 0.18 4.83 16.38; -0.95 3.64 6.00; 0.69 3.13 8.14; -0.95 3.70 10.46; 0.65 3.23 12.72; -0.88 3.69 15.05; -3.11 5.80 6.00; -1.47 5.29 8.14; -3.03 5.81 10.45; -1.41 5.35 12.78; -3.15 5.87 14.96; -3.83 2.93 6.00; -2.18 2.41 8.14; -3.78 2.93 10.47; -2.14 2.49 12.78; -3.75 2.99 15.11; 1.92 4.36 6.00; -0.03 0.25 8.14; 1.94 4.43 10.46; -0.10 0.14 12.67; 1.97 4.46 14.96; 1.20 1.49 6.00; -4.34 4.57 8.14; 1.27 1.54 10.51; -4.21 4.50 12.73; 1.22 1.54 14.78"}, "notes_on_the_results": {"warnings": ["At the interface, 1 O of the film's atoms lost at least half of their bonds within it."]}, "run_times": ["structure search with the learned potential PET-MAD and D3 (106 atoms): 178 s on 16 vCPUs (Intel Xeon).", "r²SCAN+rVV10 relaxation of the stack in our DFT code (106 atoms): 978 s on 16 vCPUs (AMD EPYC).", "r²SCAN+rVV10 gating of the stack with frozen ions in our DFT code, 2 runs (106 atoms): 758 to 979 s each on 16 vCPUs (AMD EPYC).", "r²SCAN+rVV10 dielectric response of the bulk crystal in our DFT code (6 atoms): 16 s on 16 vCPUs (AMD EPYC)."]}